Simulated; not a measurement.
{"formula": "Li2PuSbS4", "space_group": "P2/m", "property": "effective masses", "method": {"name": "r²SCAN without spin–orbit coupling or phonons, as the bare bands' conductivity masses, averaged over each edge's carriers at 300 K", "program": "The DFT code and BoltzTraP2 26.3.1", "known_error": "We have no test on magnets or on bands as narrow as its electrons', whose masses depend strongly on the functional, and whose real carriers often hop as small polarons."}, "notes": ["A carrier's mass is the harmonic mean over directions.", "The distance to the next band is the least at one k-point, among the states within 0.1 eV of the edge.", "The masses are averaged over magnetic domains.", "The moments are held in their order, which a real crystal may have lost at 300 K. Another order, even of nearly the same energy, can halve or double a heavy mass.", "Values are capped at 50 mₑ. A heavier mass is only rough, and the interpolation's noise can make it far too light.", "The magnetic cell is 4 times as large as the crystal's primitive cell. That folds the bands, so the next band can be the same one, brought from another wavevector.", "In reality an actinide's 5f bands are much changed by spin–orbit coupling and by correlation, which are left out, so the figures for any edge that is made of them are only a rough guide.", "The remaining notes are on the crystal's structure and ground state.", "A partly filled 5f shell has several states in r²SCAN, and a calculation can end in one that is up to 0.1 eV per atom above the lowest, with another gap and another ranking of the magnetic orders.", "r²SCAN puts the filled 5f levels of plutonium too high and the empty ones too low, so the real gap may be much wider than r²SCAN's.", "r²SCAN can choose the wrong magnetic order, or give one to a crystal that really has none."], "caution": "Some of these results are doubtful; see the notes after them.", "structure": {"cell": {"a": 6.599, "b": 3.963, "c": 6.878, "beta": 110.62}, "sites": [["Li", "1a", 0, 0, 0], ["Li", "1f", 0, 0.5, 0.5], ["Pu", "1e", 0.5, 0.5, 0], ["Sb", "1g", 0.5, 0, 0.5], ["S", "2m", 0.2462, 0, 0.7438], ["S", "2n", 0.2464, 0.5, 0.25]], "relaxed_in": "r²SCAN", "starting_structure": "a calculated one from the Alexandria database"}, "values": {"electron_mass_mₑ": "over 50", "electron_masses_by_direction_mₑ": {"along b": "over 50", "at 5° from [101]": "over 50", "at 8° from [10−1]": "over 50"}, "electron_density_of_states_mass_mₑ": 20, "effective_density_of_conduction_states_at_300_K_per_cm3": 2.2e+21, "distance_to_the_next_conduction_band_of_its_spin_eV": 0.1, "hole_mass_mₑ": 1.2, "hole_masses_by_direction_mₑ": {"at 18° from c": 0.68, "at 18° from the normal to the bc plane": 2.0, "along b": 2.2}, "hole_density_of_states_mass_mₑ": 1.1, "effective_density_of_valence_states_at_300_K_per_cm3": 2.9e+19, "distance_to_the_next_valence_band_of_its_spin_eV": 0.06}, "ground_state": {"method": "r²SCAN", "program": "dft", "energy_above_hull_meV_per_atom": 40, "magnetic_order": "antiferromagnetic"}, "notes_on_the_results": {"notes": ["Electrons: 220 mₑ along b, 430 at 5° from [101] and 920 at 8° from [10−1], with a harmonic mean of 380. Their density-of-states mass, with all bands and valleys, is 19.8 mₑ. At the edge's own wavevector, the next band of its spin lies 0.14 eV higher. Among the states within 0.1 eV of the edge, that vertical distance falls to about 0.10 eV.", "The gap of these bands, 0.79 eV, is well under HSE06's, 1.68, so their edges may be other states than the real ones, or have other shapes.", "The remaining notes are on the crystal's structure and ground state.", "The ground state's moments on plutonium are the spins alone, without the orbital moments that spin–orbit coupling brings. The real moments on plutonium, and their order, may be quite different, or they may vanish."]}, "run_times": {"this_property": ["r²SCAN single point with band energies, 7 runs (32 atoms, 96 k-points, spin-polarised): from 2.4 min (bands at 7 k-points) to 21 min (bands at 226 k-points) on 16 vCPUs, summing to 61 min.", "BoltzTraP2, band interpolation and Boltzmann transport (32 atoms, 22 bands, 455 irreducible k-points): 26 s on 4 vCPUs (AMD EPYC).", "Together these used 16 vCPU-hours."]}}